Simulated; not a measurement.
{"formula": "Sr3CrN4", "space_group": "Pbca", "property": "spin–orbit splittings at the band edges", "method": {"name": "r²SCAN with spin–orbit coupling", "program": "dft", "known_error": "In our tests on 11 semiconductors with no atom heavier than tellurium, r²SCAN's split-off energies were typically 5% under the measured ones (in Carrier and Wei, arXiv:cond-mat/0403409), while its gaps are usually too narrow, and its spin splittings have had only one test against measurement (Sakano et al., arXiv:1205.3005)."}, "notes": ["The bands, and so the gap, were made self-consistent with spin–orbit coupling, with no atom moved.", "The crystal has an inversion, which with time reversal keeps every level twofold, so no band's spins are split.", "Coordinates of k are in the reciprocal axes of the conventional cell.", "The remaining notes are on the crystal's structure and ground state.", "The gap in r²SCAN is typically 20 to 30% too narrow, by our tests."], "structure": {"cell": {"a": 9.559, "b": 11.228, "c": 10.17}, "sites": [["Sr", "8c", 0.0292, 0.1061, 0.1279], ["Sr", "8c", 0.1275, 0.6443, 0.0272], ["Sr", "8c", 0.1971, 0.114, 0.7188], ["Cr", "8c", 0.1957, 0.1117, 0.4016], ["N", "8c", 0.0694, 0.011, 0.3464], ["N", "8c", 0.1205, 0.221, 0.497], ["N", "8c", 0.1886, 0.5338, 0.5024], ["N", "8c", 0.2143, 0.6728, 0.2692]], "relaxed_in": "r²SCAN", "starting_structure": "a measured one from the Crystallography Open Database"}, "values": {"r²SCAN_gap_without_the_coupling_eV": 1.85, "r²SCAN_gap_with_the_coupling_eV": 1.85, "valence_top_at": "near k = (0.08, 0, 0.17)", "conduction_bottom_at": "Γ", "valence_spin_splitting_meV": 0, "valence_spin_splitting_coefficient_α_eV_Å": 0, "conduction_spin_splitting_meV": 0, "conduction_spin_splitting_coefficient_α_eV_Å": 0}, "ground_state": {"method": "r²SCAN", "program": "dft", "energy_above_hull_meV_per_atom": 0, "magnetic_order": "none"}, "notes_on_the_results": {"notes": ["Without the coupling, neither edge is a threefold level that lies clear of the other bands, so no split-off energy is given."]}, "run_times": {"this_property": ["r²SCAN+SOC single point with band energies (64 atoms, 8 k-points, with a search for the band edges over many further k-points): 4.1 min on 16 vCPUs (AMD EPYC)."]}}